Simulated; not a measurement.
{"film": "amorphous GeO₂", "gas": "N₂", "method": "Plane-wave PAW DFT in VASP 6.6.1, at Γ, in fixed periodic cells with one neutral molecule or atom of the gas. The learned potential PET-MAD-S 1.6, with D3, proposed the sites and paths, and chose the optimiser's steps. Any structure here was then relaxed on r²SCAN+rVV10's own forces, with a cutoff of 400 eV and VASP's standard PAW datasets for most non-metals. Those settings also gave the vibrations, and leave multiple bonds such as N₂'s about 1% too long. Energies are single points at those structures, with more accurate datasets and a cutoff of 600 eV, in r²SCAN+rVV10, rev-vdW-DF2, PBE0-D3(BJ) and r²SCAN. The last lacks long-range dispersion, and any of them may prefer another site or path than the first's. Spin is assumed to be absent. Energies have no zero-point or thermal term, unless they say so.", "cells": "The film is modelled by 6 periodic cells, with no surface, which were chosen from 11 for a low energy and a wide gap. First the learned potential PET-MAD-S 1.6 quenched them from the melt at a median of about 60 K/ps, with springs to keep hot anions from pairing. r²SCAN, in an earlier build of our DFT code, then aged each by keeping whichever of over 100 local disturbances lowered it, and r²SCAN+rVV10 relaxed it to zero stress. This case tried 5 of them, with their atoms relaxed again in VASP.", "check_against_measurements": "This case has no verdict of its own. r²SCAN+rVV10's medians, with zero-point energy, were compared with measurements by marks that were set beforehand. For He, Ne, H₂, O₂, Ar and N₂ in plain, melt-quenched amorphous SiO₂ they're 0.07 eV from silica glass's heats of solution on average, and five bind too strongly. That passes the mark of 0.1 eV, but is 64% of their mean size, so it shows little more than that they're small. SiO₂ of ordinary density that was built by bond switching does the same.", "known_errors": "These are in r²SCAN+rVV10, with percentages of the values' mean size. A case's cells scatter by 0.12 eV (33%) on average, as a standard deviation, so a median of five is itself rough. In cells of 22 films, nearly all of light elements, eight k-points, relaxing at the final settings, or single points in a second code (our DFT code) each moved the value by at most 0.006 eV (under 2%) on average, as did eight copies of the cell with one molecule, in the learned potential. A harder search from another seed found a site more than 0.05 eV lower in 1 of 30 cells, by 0.38 eV (57% of that one).", "film_alone": {"atoms_in_a_cell": {"Ge": 36, "O": 72}, "density_g_per_cm3": 3.62, "median_gap_at_Γ_eV": {"r²SCAN+rVV10": 3.68, "rev-vdW-DF2": 3.05, "PBE0-D3(BJ)": 5.77, "r²SCAN": 3.72}}, "definitions": "A cell's energy of solution is that of moving one molecule or atom from the vacuum to the lowest site found in that cell, and is negative where it binds. The gas has to stay whole, with no new covalent bond, though it may bind to a metal's ion, and H₂O, NH₃, HF and H₂ to any cation. The potential relaxed it from dozens of starts in each cell, and r²SCAN+rVV10 from the lowest few of those. A real film also has rare sites that cells so small lack, which could hold the first of a gas more tightly. The gas's vibrations are harmonic, with the film held. One whose force constant is negative or under 0.05 eV/Å² is listed as soft, and is raised to that wherever it's used. The film's strain energy is that of its atoms as they stand, with the gas taken away, minus the relaxed film's. Two of the film's atoms count as bonded up to 0.33 Å beyond their covalent radii's sum, but not a metal to a metal, Si or Ge, nor two cations that only share an edge. A bond is listed as broken or made only if their distance also changes by more than 0.5 Å.", "cells_with_a_value": 5, "free_gas_in_r²SCAN+rVV10": {"bonds_Å": [1.111], "wavenumbers_per_cm": [2500]}, "median_energy_of_solution_eV": {"r²SCAN+rVV10": -0.28, "rev-vdW-DF2": -0.25, "PBE0-D3(BJ)": -0.26, "r²SCAN": -0.07}, "methods_with_dispersion_agree": {"on_the_sign": true, "spread_eV": 0.03, "as_a_percent_of_r²SCAN+rVV10's": 11}, "r²SCAN+rVV10's_median_with_the_gas's_zero-point_energy_eV": -0.25, "by_cell": {"cell 1": {"energy_above_the_free_gas_eV": {"r²SCAN+rVV10": -0.29, "rev-vdW-DF2": -0.27, "PBE0-D3(BJ)": -0.28, "r²SCAN": -0.1}, "r²SCAN+rVV10": {"zero-point_energy_above_the_free_gas's_eV": 0.02, "gas's_wavenumbers_per_cm": [40, 40, 60, 90, 90, 2500], "gas's_bonds_Å": [1.112], "nearest_contacts_Å": "N···O 3.13, N···O 3.30, N···O 3.30, N···O 3.31, N···O 3.39, N···O 3.42", "gas's_Bader_charge": 0.0, "from_its_centre_to_the_untouched_film's_nearest_atom_Å": 3.41, "film's_largest_move_Å": "O 0.03", "film's_strain_energy_eV": 0.0, "film's_bonds_changed": "none", "gas's_atoms_from_its_centre_Å": "N 0.17 -0.03 0.53; N -0.17 0.03 -0.53", "film's_atoms_within_4_Å_of_that_centre": "O 0.97 2.68 1.89; O 3.30 0.14 -1.20; O -2.89 2.00 -0.87; O 3.09 0.83 1.80; O -2.84 -1.26 -1.98; O -0.31 -1.20 -3.60; O 1.36 1.19 -3.36; O -1.84 1.04 -3.38; O 3.13 -2.40 -0.62"}}, "cell 2": {"energy_above_the_free_gas_eV": {"r²SCAN+rVV10": -0.28, "rev-vdW-DF2": -0.25, "PBE0-D3(BJ)": -0.26, "r²SCAN": -0.07}, "r²SCAN+rVV10": {"zero-point_energy_above_the_free_gas's_eV": 0.03, "gas's_wavenumbers_per_cm": [50, 70, 90, 100, 130, 2500], "gas's_bonds_Å": [1.112], "nearest_contacts_Å": "N···O 3.08, N···O 3.11, N···O 3.14, N···O 3.16, N···O 3.16, N···O 3.21", "gas's_Bader_charge": 0.0, "from_its_centre_to_the_untouched_film's_nearest_atom_Å": 3.13, "film's_largest_move_Å": "O 0.05", "film's_strain_energy_eV": 0.01, "film's_bonds_changed": "none", "gas's_atoms_from_its_centre_Å": "N 0.16 0.00 -0.53; N -0.16 0.00 0.53", "film's_atoms_within_4_Å_of_that_centre": "O 1.91 2.27 1.06; O -2.04 -2.18 -1.39; O -3.29 0.01 0.96; O -1.71 0.41 -2.95; O 0.69 -2.63 -2.20; O -0.32 -2.62 2.39; O 2.58 -0.41 -2.49; O -0.58 3.58 1.10; O 3.73 0.25 0.68; Ge 1.49 -1.53 -3.31"}}, "cell 3": {"energy_above_the_free_gas_eV": {"r²SCAN+rVV10": -0.26, "rev-vdW-DF2": -0.23, "PBE0-D3(BJ)": -0.17, "r²SCAN": 0.01}, "r²SCAN+rVV10": {"zero-point_energy_above_the_free_gas's_eV": 0.03, "gas's_wavenumbers_per_cm": [80, 90, 120, 130, 140, 2500], "gas's_bonds_Å": [1.112], "nearest_contacts_Å": "N···O 2.85, N···O 2.89, N···O 3.00, N···O 3.01, N···O 3.08, N···O 3.21", "gas's_Bader_charge": 0.0, "from_its_centre_to_the_untouched_film's_nearest_atom_Å": 2.77, "film's_largest_move_Å": "O 0.41", "film's_strain_energy_eV": 0.04, "film's_bonds_changed": "none", "gas's_atoms_from_its_centre_Å": "N -0.21 0.19 0.47; N 0.21 -0.19 -0.47", "film's_atoms_within_4_Å_of_that_centre": "O 2.45 1.06 1.20; O -1.46 -2.44 -1.02; O -2.56 2.03 0.05; O 0.43 1.38 -3.02; O -0.31 3.45 -0.07; O 3.27 -1.22 -0.42; O 0.10 -3.25 1.35; O -2.22 -0.25 2.76; O -3.37 -1.15 0.26; Ge -0.30 -2.86 -2.25; O 0.79 1.50 3.29; O -0.03 -1.53 -3.38; O 1.18 -3.30 -1.40; Ge 3.77 0.26 0.37; Ge 1.06 -0.15 -3.65; O 2.61 -0.49 -2.89"}}, "cell 4": {"energy_above_the_free_gas_eV": {"r²SCAN+rVV10": -0.26, "rev-vdW-DF2": -0.19, "PBE0-D3(BJ)": -0.21, "r²SCAN": -0.02}, "r²SCAN+rVV10": {"zero-point_energy_above_the_free_gas's_eV": 0.03, "gas's_wavenumbers_per_cm": ["soft", 60, 110, 120, 120, 2490], "gas's_bonds_Å": [1.112], "nearest_contacts_Å": "N···O 2.94, N···O 3.02, N···O 3.03, N···O 3.18, N···O 3.19, N···O 3.24", "gas's_Bader_charge": -0.01, "from_its_centre_to_the_untouched_film's_nearest_atom_Å": 2.89, "film's_largest_move_Å": "O 0.10", "film's_strain_energy_eV": 0.01, "film's_bonds_changed": "none", "gas's_atoms_from_its_centre_Å": "N -0.41 0.36 0.13; N 0.41 -0.36 -0.13", "film's_atoms_within_4_Å_of_that_centre": "O -0.55 -2.09 2.05; O -1.13 1.17 -2.69; O 1.07 2.04 2.17; O 1.73 1.82 -2.40; O -0.22 3.32 -1.05; Ge 0.09 2.42 -2.52; O -1.80 -3.01 -0.29; O 1.63 -0.91 -3.01; O -3.63 0.35 0.46; O 1.50 -0.45 3.37; O 3.41 1.63 0.39; Ge -0.97 -3.54 1.16; O 1.50 -3.31 -1.51; Ge 0.87 1.17 3.67; Ge 0.46 -1.87 3.48"}}, "cell 5": {"energy_above_the_free_gas_eV": {"r²SCAN+rVV10": -0.36, "rev-vdW-DF2": -0.29, "PBE0-D3(BJ)": -0.31, "r²SCAN": -0.11}, "r²SCAN+rVV10": {"zero-point_energy_above_the_free_gas's_eV": 0.03, "gas's_wavenumbers_per_cm": [60, 70, 90, 110, 130, 2500], "gas's_bonds_Å": [1.112], "nearest_contacts_Å": "N···O 3.02, N···O 3.07, N···O 3.11, N···O 3.18, N···O 3.26, N···O 3.26", "gas's_Bader_charge": -0.01, "from_its_centre_to_the_untouched_film's_nearest_atom_Å": 3.22, "film's_largest_move_Å": "O 0.05", "film's_strain_energy_eV": 0.01, "film's_bonds_changed": "none", "gas's_atoms_from_its_centre_Å": "N 0.19 -0.22 0.47; N -0.19 0.22 -0.47", "film's_atoms_within_4_Å_of_that_centre": "O 2.04 2.30 -1.08; O -1.39 -2.11 -2.08; O 1.38 -2.18 -2.14; O -0.73 0.55 3.25; O -2.97 1.40 1.39; O -1.96 2.94 -0.67; O 3.60 0.36 0.23; O -1.04 -2.33 2.64; O 1.73 -2.52 2.03; Ge 3.40 1.19 -1.32; O -0.04 -3.84 0.31; O 0.65 -0.02 -3.80; O -2.01 0.62 -3.27; Ge -2.53 -1.00 -2.79; Ge 0.20 -3.41 1.99; Ge 2.01 -0.97 -3.26"}}}, "run_times": ["r²SCAN+rVV10 relaxation and vibrations of the free gas, in VASP (2 atoms): 443 s on 16 vCPUs (Intel Xeon).", "single points in r²SCAN+rVV10, then rev-vdW-DF2, then r²SCAN, then PBE0-D3(BJ), in VASP, 16 runs (2 to 110 atoms): 156 to 4,695 s each on 16 vCPUs (AMD EPYC, Intel Xeon).", "r²SCAN+rVV10 relaxation of the film alone, in VASP, 11 runs (108 atoms): 609 to 2,453 s each on 16 vCPUs (AMD EPYC, Intel Xeon).", "the search for sites and paths with the learned potential PET-MAD-S 1.6, 5 runs (110 atoms): 1,995 to 6,064 s each on 16 vCPUs (AMD EPYC, Intel Xeon).", "r²SCAN+rVV10 relaxation of the gas at a site, in VASP, 18 runs (110 atoms): 510 to 2,076 s each on 16 vCPUs (AMD EPYC, Intel Xeon).", "r²SCAN+rVV10 search for the saddle at a top, in VASP, 13 runs (110 atoms): 1,113 to 5,271 s each on 16 vCPUs (AMD EPYC, Intel Xeon).", "r²SCAN+rVV10 relaxations from both sides of the highest top, in VASP, 5 runs (110 atoms): 4,016 to 8,715 s each on 16 vCPUs (AMD EPYC, Intel Xeon).", "single points in r²SCAN+rVV10, in VASP, 10 runs (108 atoms): 508 to 1,284 s each on 16 vCPUs (AMD EPYC, Intel Xeon).", "r²SCAN+rVV10 vibrations of the gas in the held film, in VASP, 10 runs (110 atoms): 1,834 to 2,908 s each on 16 vCPUs (AMD EPYC, Intel Xeon)."]}